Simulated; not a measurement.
{"series": "Sn in place of W at the grain boundaries of WSi2 (C11b)", "what_changes": "the boundary", "about": "These values are gathered from the members' own records, and the series may have further members that aren't given here. A pair of members is compared in the methods that have both. The methods disagree on it if two put it in opposite orders, each by more than any stated margin, and it's otherwise too close to tell if one is within that margin. Signs are counted likewise. A percentage is null where the mean size is within the margin. Agreement between methods doesn't show that they're right.", "quantities": [{"quantity": "segregation energy, in eV: the guest's lowest form at the boundary less its lowest in the bulk, so negative where it's bound", "methods_and_checks": ["r²SCAN relaxations, from a learned potential's search, with the other methods as single points on those structures, scaled to their own lattices. They're at 0 K, with one guest in a small periodic cell. A guest is kept to its named sort of site, in the bulk too, though it may prefer another. In our tests on 6 cases in conducting compounds, twice the area moved the lowest segregation energy by 0.03 eV on average (3% of the mean size, and at most 0.05 eV), and the change in the work of separation by 0.02 eV on average (2% of the mean size, and at most 0.03 eV). Harder searches on other potentials found a form over 0.05 eV lower, in the bulk or at the boundary, in 1 of 20 random cases, and on the faces in 1 of 20. The wider cells were of NiAl, RuAl and TiN, the searches were in those, ZrN and TaN, and neither had a silicide or an antisite. The perfect crystal's energy, from which a segregation energy counts, is corrected to a cell of 432 sites, by a method's own change there, or else by that of r²SCAN (or RPBE, for RPBE+D4). In MoSi2 and WSi2 a defect's energy can converge slowly with the cell's size. So a weak binding's sign may differ at a lower coverage. Too few measurements could be compared to pass or fail our segregation energies in conducting compounds. Against the only one, a loosely measured free energy in NiAl, r²SCAN bound the guest too strongly, by 438% of the measured size."], "members": [{"member": "(211) twin boundary", "r²SCAN": -2.44, "PBEsol": -2.36, "RPBE": -2.31}, {"member": "(112)[1-10] symmetric tilt boundary", "r²SCAN": -2.56, "PBEsol": -2.47, "RPBE": -2.44}, {"member": "(114)[1-10] symmetric tilt boundary", "r²SCAN": -2.55, "PBEsol": -2.43, "RPBE": -2.32}], "agreement": {"margin": 0.05, "all methods": {"on_each_member's_sign": {"agree": 3, "disagree": 0}, "on_each_pair's_order": {"agree": 1, "disagree": 0, "too_close_to_tell": 2}}, "PBEsol against r²SCAN": {"on_each_member's_sign": {"agree": 3, "disagree": 0}, "on_each_pair's_order": {"agree": 2, "disagree": 0, "too_close_to_tell": 1}, "mean_difference": 0.0967, "mean_absolute_difference_as_percent_of_the_mean_size": 3.8, "mean_absolute_difference_in_changes_between_members_as_percent_of_their_mean_size": 33.3}, "RPBE against r²SCAN": {"on_each_member's_sign": {"agree": 3, "disagree": 0}, "on_each_pair's_order": {"agree": 1, "disagree": 0, "too_close_to_tell": 2}, "mean_difference": 0.16, "mean_absolute_difference_as_percent_of_the_mean_size": 6.4, "mean_absolute_difference_in_changes_between_members_as_percent_of_their_mean_size": 91.7}}}, {"quantity": "change in the ideal work of separation, in eV for each guest, when the boundary is parted into two free faces, with the guest in its lowest form on or just under either face", "methods_and_checks": ["r²SCAN relaxations, from a learned potential's search, with the other methods as single points on those structures, scaled to their own lattices. They're at 0 K, with one guest in a small periodic cell. A guest is kept to its named sort of site, in the bulk too, though it may prefer another. In our tests on 6 cases in conducting compounds, twice the area moved the lowest segregation energy by 0.03 eV on average (3% of the mean size, and at most 0.05 eV), and the change in the work of separation by 0.02 eV on average (2% of the mean size, and at most 0.03 eV). Harder searches on other potentials found a form over 0.05 eV lower, in the bulk or at the boundary, in 1 of 20 random cases, and on the faces in 1 of 20. The wider cells were of NiAl, RuAl and TiN, the searches were in those, ZrN and TaN, and neither had a silicide or an antisite. Too few measurements could be compared to pass or fail our changes to cohesion in conducting compounds. r²SCAN had the right sign for 0 of 2 guests that mechanical tests find to strengthen NiAl's boundaries, or for 2 of 2 with the guest left where the cut finds it. No other compound was checked."], "members": [{"member": "(211) twin boundary", "r²SCAN": -3.66, "PBEsol": -3.57, "RPBE": -3.46}, {"member": "(112)[1-10] symmetric tilt boundary", "r²SCAN": -3.29, "PBEsol": -3.42, "RPBE": -3.11}, {"member": "(114)[1-10] symmetric tilt boundary", "r²SCAN": -3.66, "PBEsol": -3.58, "RPBE": -3.46}], "agreement": {"margin": 0.05, "all methods": {"on_each_member's_sign": {"agree": 3, "disagree": 0}, "on_each_pair's_order": {"agree": 2, "disagree": 0, "too_close_to_tell": 1}}, "PBEsol against r²SCAN": {"on_each_member's_sign": {"agree": 3, "disagree": 0}, "on_each_pair's_order": {"agree": 2, "disagree": 0, "too_close_to_tell": 1}, "mean_difference": 0.0133, "mean_absolute_difference_as_percent_of_the_mean_size": 2.8, "mean_absolute_difference_in_changes_between_members_as_percent_of_their_mean_size": 59.5}, "RPBE against r²SCAN": {"on_each_member's_sign": {"agree": 3, "disagree": 0}, "on_each_pair's_order": {"agree": 2, "disagree": 0, "too_close_to_tell": 1}, "mean_difference": 0.193, "mean_absolute_difference_as_percent_of_the_mean_size": 5.5, "mean_absolute_difference_in_changes_between_members_as_percent_of_their_mean_size": 5.4}}}]}